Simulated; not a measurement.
{"material": "amorphous SiO₂/largely crystalline HfO₂ with an oxide layer of 75% Ta and 25% Sc", "family": "dipole layers between amorphous silica and largely crystalline hafnia", "design": {"dopant": "Sc", "codopant": "Ta", "share": 75}, "added_cations_1e14_per_cm2": {"Sc": 1.81, "Ta": 5.44}, "method": "Learned potentials made this structure. NEP89 quenched the two films, and PET-MAD relaxed them, and then, with every mass set to 25 u, melted the middle of the stack at 5000 K, held it at 3200 K for 4.5 ps, cooled it to 1400 K in 9 ps and then to 100 K, and relaxed it. r²SCAN at 500 eV (PAW, Γ point, dipole correction) then relaxed it for up to 12 steps, towards 0.12 eV/Å. Atoms tagged 0 stayed where the potentials put them, and those tagged 2 moved as one body. The undoped stacks' and crystalline oxides' values were calculated beforehand in the DFT code, with the same PAW files. A threshold shift is the vacuum step of a blank, which is the same stack with a layer of HfO₂, less this stack's.", "check_against_measurements": "This method missed its check: for six elements, differences between mean shifts were 0.32 V off, where 0.25 was allowed and predicting no change gives 0.44. That supports a large change's direction, and not its size. The other quantities are unchecked. Measured with Sc alone, in other stacks: −0.05 V for a whole film of its oxide, with fixed charge taken out (Adachi et al., ECS Transactions 11(4), 157, 2007).", "limits": "There is no silicon channel, gate metal or fixed charge, and the layer was put at the interface by hand. The potentials have no explicit long-range electrostatics. PET-MAD's energies favour large dipoles more than r²SCAN's do, so it probably exaggerates differences between layers. The slab's free faces can set its gap. The melt's height is fixed by an assumed volume for each oxide, which the added thickness mostly repeats.", "note": "This is one small glass. Its step scatters from glass to glass by 0.6 to 1.2 V, depending on the layer, so only the mean of many is a prediction. A state's shares are as the DFT code divides it among the atoms, and another division would give other shares.", "zero_of_the_shifts": "The blank only adds HfO₂ to HfO₂, which should shift nothing, yet its vacuum step lies 0.26 ± 0.05 V from that of the stack with no layer, for an unknown cause. So the zero of these shifts is unsure by about that much, and those from the blank were mostly more negative than the measured ones. This layer's mean shift is negative from the blank and positive from the stack with no layer, so the calculation doesn't show which way it moves a threshold.", "threshold_shift_of_all_cells_V": {"mean": -0.075, "standard_error": 0.071, "cells": 124, "mean_from_the_stack_with_no_layer": 0.193}, "r2SCAN": {"vacuum_step_hafnia_less_silica_eV": -2.087, "slab_gap_eV": 4.13, "highest_filled_state_shares": {"O": 0.95, "Si": 0.01, "Hf": 0.01, "Sc": 0.01, "Ta": 0.01}, "lowest_empty_state_shares": {"O": 0.35, "Si": 0.0, "Hf": 0.08, "Sc": 0.0, "Ta": 0.57}, "threshold_shift_V": 0.626, "largest_force_left_eV_per_angstrom": 0.089, "dopants": {"Sc": {"effective_coordination_number": 4.34, "oxygen_bond_angstrom": 2.047, "share_of_its_oxygens_on_Si": 0.33, "share_of_its_oxygens_on_Hf": 0.44}, "Ta": {"effective_coordination_number": 5.14, "oxygen_bond_angstrom": 1.946, "share_of_its_oxygens_on_Si": 0.3, "share_of_its_oxygens_on_Hf": 0.6}}, "Si_O_Si_bridges": 42, "oxygens_on_one_Si": 12, "O_O_bonds": 0}, "structure_from_the_learned_potentials": {"cell_angstrom": [10.5, 10.5, 29.0], "elements": "O Si O O O O O O O O O O O Si Si Si O O Si Si O O O O Si Si O Si Si O Si O Si O O O O Si O Si Si O O O Si O O O O O Si O O O O O O O Si O Si O Si O O Si Si Si Si O O O Hf O O Hf Hf O O O O O O O O O O O O Hf O O O Hf O Hf O O O O O O Hf O Hf O O Hf Hf Hf O O Hf O O O Hf Hf O O O O Hf O Hf Hf O Hf O Hf O Hf O O Hf Hf O O O Hf O O O Hf O Sc O Sc O O O Ta O O O Ta O Ta O O O Ta O Ta O O O O Ta O", "tags": "01100111000100001100110111110001100100111000001010010110000111100011001111121122222111212221111211212221112211212222112211212122112221122211121211111111111111111111111111", "positions_angstrom": [[9.02, 7.674, 5.934], [9.331, 9.262, 11.603], [1.434, 3.089, 11.631], [6.569, 7.898, 8.544], [5.704, 0.952, 7.585], [3.972, 3.799, 11.067], [8.367, 9.384, 12.857], [2.117, 4.696, 9.576], [7.184, 9.766, 5.996], [5.627, 4.313, 5.368], [6.888, 3.154, 7.252], [4.339, 7.266, 16.184], [9.786, 10.264, 5.893], [10.114, 6.482, 6.272], [3.222, 9.884, 6.214], [6.782, 3.162, 5.624], [0.324, 8.604, 12.05], [4.676, 0.399, 11.264], [4.653, 4.762, 6.633], [9.652, 3.538, 5.908], [5.505, 5.913, 10.139], [10.112, 0.158, 11.164], [3.261, 10.345, 7.766], [5.781, 2.311, 9.652], [3.254, 7.228, 12.423], [2.512, 3.317, 10.422], [2.54, 1.89, 9.536], [1.093, 9.962, 11.382], [9.175, 4.836, 8.53], [6.327, 1.685, 5.134], [5.993, 0.391, 6.062], [6.792, 10.315, 9.756], [1.871, 6.33, 9.683], [0.166, 2.249, 5.767], [3.303, 5.57, 6.209], [8.511, 6.169, 11.682], [5.41, 5.811, 7.599], [2.508, 6.942, 6.626], [7.02, 1.53, 11.824], [5.02, 5.018, 11.418], [7.602, 9.035, 9.188], [2.224, 7.022, 8.218], [3.272, 8.268, 6.133], [9.987, 6.098, 7.864], [8.67, 9.215, 6.424], [1.891, 0.118, 5.592], [8.516, 8.531, 10.432], [4.352, 3.371, 7.47], [6.194, 6.183, 14.601], [10.084, 5.055, 5.462], [0.534, 0.724, 6.296], [9.658, 4.385, 10.014], [1.067, 7.062, 5.914], [2.703, 7.051, 10.889], [6.358, 4.572, 12.224], [8.748, 9.251, 8.046], [8.274, 3.358, 5.052], [9.363, 3.619, 7.491], [5.638, 2.512, 8.058], [4.353, 6.046, 12.491], [6.079, 1.006, 10.647], [3.885, 8.719, 12.559], [9.906, 5.577, 11.106], [4.597, 10.316, 5.494], [0.81, 0.624, 7.926], [6.348, 6.304, 8.799], [5.833, 7.483, 15.513], [3.795, 10.355, 12.538], [2.168, 0.381, 8.815], [7.698, 5.417, 8.794], [1.831, 9.779, 9.948], [0.356, 6.578, 10.247], [0.356, 7.38, 18.035], [2.197, 8.518, 18.307], [7.502, 8.817, 20.197], [2.226, 0.701, 23.515], [2.218, 9.826, 19.85], [0.816, 6.989, 16.116], [3.975, 7.1, 23.947], [3.975, 9.907, 23.887], [7.474, 9.909, 23.895], [7.477, 1.85, 23.946], [3.976, 4.657, 23.893], [9.297, 8.704, 18.3], [5.894, 1.074, 18.329], [3.943, 6.059, 20.012], [9.216, 4.704, 21.939], [2.646, 5.877, 17.803], [9.224, 7.425, 22.131], [9.225, 0.703, 23.517], [5.724, 9.952, 21.934], [8.331, 4.22, 13.974], [9.927, 2.203, 14.116], [5.735, 10.141, 19.791], [0.437, 8.834, 20.322], [2.226, 5.952, 23.52], [7.183, 7.835, 16.42], [5.657, 8.776, 18.375], [9.214, 9.952, 21.933], [7.677, 0.597, 14.664], [7.473, 4.66, 23.901], [5.724, 4.704, 21.938], [5.727, 0.702, 23.519], [9.288, 3.469, 18.471], [4.066, 7.409, 18.48], [3.976, 8.735, 20.28], [3.975, 1.848, 23.945], [0.476, 3.288, 22.419], [2.706, 5.874, 15.738], [2.297, 4.819, 19.743], [2.223, 4.699, 21.937], [3.767, 0.692, 19.617], [3.977, 8.537, 22.416], [2.226, 2.173, 22.128], [5.726, 7.425, 22.134], [2.223, 9.948, 21.932], [9.283, 1.226, 15.936], [9.259, 5.009, 19.8], [0.473, 9.907, 23.885], [0.476, 7.1, 23.945], [7.561, 0.835, 20.034], [9.195, 0.986, 18.214], [0.476, 8.537, 22.415], [3.818, 1.671, 16.621], [7.476, 3.293, 22.422], [9.255, 10.069, 19.775], [7.477, 7.101, 23.948], [3.976, 3.288, 22.419], [0.497, 3.581, 20.284], [5.782, 4.943, 19.825], [0.477, 1.848, 23.944], [9.224, 5.954, 23.522], [5.728, 2.175, 22.133], [7.493, 3.534, 20.221], [7.474, 7.492, 18.491], [5.726, 5.953, 23.523], [9.226, 2.176, 22.131], [0.474, 4.658, 23.89], [7.782, 2.317, 16.7], [4.175, 2.288, 18.466], [7.518, 6.087, 20.086], [2.225, 7.422, 22.13], [4.03, 3.533, 20.237], [7.475, 8.542, 22.419], [2.176, 0.136, 12.338], [0.243, 6.631, 14.139], [0.147, 5.158, 12.511], [7.364, 2.33, 13.546], [5.708, 2.805, 14.415], [2.292, 6.951, 13.74], [9.106, 6.22, 18.115], [7.551, 5.684, 13.338], [0.628, 6.05, 19.611], [9.418, 9.707, 15.776], [2.19, 3.161, 18.452], [4.004, 2.346, 14.909], [4.158, 0.651, 13.88], [0.385, 2.345, 18.537], [5.789, 6.261, 18.271], [0.524, 2.009, 16.721], [3.644, 4.224, 15.476], [7.467, 2.243, 18.577], [1.031, 4.79, 14.778], [0.767, 3.383, 13.461], [5.847, 3.514, 18.347], [0.742, 0.785, 19.596], [8.734, 7.179, 14.189], [6.048, 8.782, 14.533], [7.951, 9.167, 14.686], [2.262, 2.529, 14.051]]}, "structure_after_r2SCAN": {"cell_angstrom": [10.5, 10.5, 29.0], "elements": "O Si O O O O O O O O O O O Si Si Si O O Si Si O O O O Si Si O Si Si O Si O Si O O O O Si O Si Si O O O Si O O O O O Si O O O O O O O Si O Si O Si O O Si Si Si Si O O O Hf O O Hf Hf O O O O O O O O O O O O Hf O O O Hf O Hf O O O O O O Hf O Hf O O Hf Hf Hf O O Hf O O O Hf Hf O O O O Hf O Hf Hf O Hf O Hf O Hf O O Hf Hf O O O Hf O O O Hf O Sc O Sc O O O Ta O O O Ta O Ta O O O Ta O Ta O O O O Ta O", "tags": "01100111000100001100110111110001100100111000001010010110000111100011001111121122222111212221111211212221112211212222112211212122112221122211121211111111111111111111111111", "positions_angstrom": [[9.02, 7.674, 5.934], [9.437, 9.128, 11.503], [1.513, 3.02, 11.504], [6.569, 7.898, 8.544], [5.704, 0.952, 7.585], [4.045, 3.77, 11.034], [8.468, 9.191, 12.747], [2.222, 4.653, 9.488], [7.184, 9.766, 5.996], [5.627, 4.313, 5.368], [6.888, 3.154, 7.252], [4.717, 7.057, 16.074], [9.786, 10.264, 5.893], [10.114, 6.482, 6.272], [3.222, 9.884, 6.214], [6.782, 3.162, 5.624], [0.433, 8.493, 11.968], [4.713, 0.403, 11.175], [4.653, 4.762, 6.633], [9.652, 3.538, 5.908], [5.522, 5.916, 10.135], [10.184, 0.066, 11.146], [3.261, 10.345, 7.766], [5.851, 2.306, 9.648], [3.441, 7.161, 12.354], [2.614, 3.286, 10.333], [2.627, 1.868, 9.473], [1.171, 9.881, 11.367], [9.175, 4.836, 8.53], [6.327, 1.685, 5.134], [5.993, 0.391, 6.062], [6.847, 10.285, 9.742], [1.972, 6.275, 9.65], [0.166, 2.249, 5.767], [3.303, 5.57, 6.209], [8.653, 6.088, 11.602], [5.41, 5.811, 7.599], [2.508, 6.942, 6.626], [7.111, 1.416, 11.813], [5.124, 4.958, 11.383], [7.625, 9.0, 9.175], [2.224, 7.022, 8.218], [3.272, 8.268, 6.133], [9.987, 6.098, 7.864], [8.67, 9.215, 6.424], [1.891, 0.118, 5.592], [8.584, 8.428, 10.35], [4.352, 3.371, 7.47], [6.513, 5.849, 14.585], [10.084, 5.055, 5.462], [0.534, 0.724, 6.296], [9.733, 4.336, 9.972], [1.067, 7.062, 5.914], [2.846, 6.936, 10.856], [6.493, 4.478, 12.099], [8.748, 9.251, 8.046], [8.274, 3.358, 5.052], [9.363, 3.619, 7.491], [5.638, 2.512, 8.058], [4.518, 5.966, 12.515], [6.147, 0.982, 10.615], [4.074, 8.646, 12.415], [10.057, 5.501, 11.064], [4.597, 10.316, 5.494], [0.81, 0.624, 7.926], [6.348, 6.304, 8.799], [6.202, 7.22, 15.387], [3.905, 10.266, 12.438], [2.168, 0.381, 8.815], [7.698, 5.417, 8.794], [1.894, 9.753, 9.928], [0.471, 6.522, 10.213], [0.927, 7.186, 17.976], [2.785, 8.342, 18.058], [8.075, 8.565, 19.949], [2.816, 0.433, 23.238], [2.804, 9.626, 19.586], [1.222, 6.84, 16.032], [4.564, 6.832, 23.67], [4.564, 9.639, 23.61], [8.063, 9.641, 23.618], [8.066, 1.582, 23.668], [4.565, 4.39, 23.616], [9.824, 8.494, 18.043], [6.456, 0.842, 18.038], [4.497, 5.794, 19.766], [9.805, 4.436, 21.662], [3.024, 5.711, 17.66], [9.814, 7.157, 21.854], [9.814, 0.435, 23.24], [6.313, 9.684, 21.657], [8.623, 3.93, 13.705], [10.271, 1.952, 13.968], [6.306, 9.919, 19.526], [1.018, 8.559, 20.012], [2.815, 5.684, 23.242], [7.599, 7.608, 16.234], [6.204, 8.546, 18.149], [9.804, 9.685, 21.656], [8.004, 0.313, 14.678], [8.063, 4.392, 23.624], [6.314, 4.436, 21.661], [6.316, 0.434, 23.242], [9.893, 3.24, 18.171], [4.599, 7.187, 18.274], [4.538, 8.492, 20.028], [4.565, 1.58, 23.668], [1.066, 3.02, 22.142], [3.022, 5.74, 15.586], [2.832, 4.572, 19.495], [2.812, 4.432, 21.66], [4.362, 0.461, 19.377], [4.567, 8.27, 22.139], [2.816, 1.905, 21.851], [6.315, 7.157, 21.857], [2.812, 9.68, 21.655], [9.801, 0.902, 15.706], [9.819, 4.735, 19.547], [1.063, 9.639, 23.608], [1.066, 6.832, 23.668], [8.124, 0.585, 19.752], [9.73, 0.746, 17.934], [1.066, 8.269, 22.138], [4.198, 1.411, 16.439], [8.065, 3.025, 22.145], [9.815, 9.841, 19.504], [8.066, 6.833, 23.671], [4.566, 3.021, 22.142], [1.059, 3.3, 20.022], [6.328, 4.692, 19.55], [1.067, 1.58, 23.667], [9.814, 5.686, 23.245], [6.317, 1.907, 21.856], [8.082, 3.268, 19.929], [8.031, 7.233, 18.279], [6.316, 5.685, 23.246], [9.815, 1.909, 21.854], [1.064, 4.39, 23.613], [8.353, 2.138, 16.422], [4.747, 2.052, 18.209], [8.06, 5.82, 19.844], [2.815, 7.154, 21.853], [4.602, 3.276, 19.968], [8.065, 8.274, 22.142], [2.268, 0.007, 12.34], [0.503, 6.531, 14.107], [0.339, 5.092, 12.448], [7.663, 2.029, 13.554], [5.984, 2.628, 14.322], [2.504, 6.916, 13.68], [9.682, 6.004, 17.932], [7.774, 5.424, 13.205], [1.152, 5.798, 19.508], [9.914, 9.395, 15.443], [2.746, 2.931, 18.196], [4.264, 2.209, 14.769], [4.332, 0.502, 13.791], [0.962, 2.102, 18.232], [6.327, 6.031, 18.029], [1.075, 1.72, 16.431], [3.909, 4.041, 15.424], [8.027, 2.01, 18.277], [1.32, 4.673, 14.677], [0.994, 3.286, 13.349], [6.405, 3.288, 18.057], [1.295, 0.53, 19.3], [9.0, 6.937, 14.063], [6.35, 8.481, 14.378], [8.271, 8.887, 14.58], [2.583, 2.514, 13.8]]}, "run_times": ["melt and quench of 2 cells with the learned potential PET-MAD, 64 runs (170 atoms): 2,195 to 5,505 s each on 4 vCPUs (AMD EPYC, Intel Xeon).", "r²SCAN relaxation, 126 runs (170 atoms): 146 to 971 s each on 16 vCPUs (AMD EPYC, Intel Xeon).", "HSE06 single point, 4 runs (170 atoms): 446 to 531 s each on 16 vCPUs (AMD EPYC)."]}